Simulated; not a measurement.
{"formula": "Ce2Pt4Si2P", "space_group": "Cm", "property": "relaxed structure and formation energy", "method": {"name": "r²SCAN", "program": "dft", "known_error": "On alloys and other crystals with few anions or none in our tests, it missed measured formation enthalpies by 0.05 eV per atom and volumes by 1.5% on average. Its competing phases and elements may have used any of our builds. Put on one zero, their energies agreed within 0.13 meV per atom in nine of ten, but about one magnetic run in fifty ended in another state."}, "notes": ["A learned potential took the relaxation's first steps, and DFT finished it. No distortion of lower symmetry was looked for, except any that an order of spins or orbitals brings, so the crystal may be unstable against one.", "The hull is built from a list of measured and predicted phases of these elements, in the same method. Most of those were relaxed by a learned potential and then loosely by DFT, which in a few left the potential's cell as it was.", "In our tests the cohesive energies of 22 transition metals missed by 0.4 eV per atom on average, and a compound carries its elements' errors in proportion.", "The states at the Fermi level are averaged over about 0.1 eV.", "A label such as Ce1 counts that element's sites, in the structure's order.", "Our list of phases has no other structure of this formula, so none was compared.", "r²SCAN leaves the 4f electron of trivalent Ce at the Fermi level, which can make an insulator a metal. A partly filled 4f shell has several states in r²SCAN, and a calculation can end in one that is up to 0.1 eV per atom above the lowest.", "r²SCAN can give a metal moments that are too large, or that the real one lacks, and can choose the wrong order.", "The moment on Ce is the spin alone, without the orbital moment, which opposes the spin and is usually larger."], "caution": "Some of these results are doubtful; see the notes after them.", "values": {"formation_energy_eV_per_atom": -1.243, "energy_above_hull_meV_per_atom": 2, "cohesive_energy_eV_per_atom": 6.06, "band_gap_eV": 0.0, "states_at_fermi_level_per_eV_per_atom": 0.53, "unenhanced_sommerfeld_coefficient_mJ_per_K2_per_mol_of_atoms": 1.24, "density_g_per_cm3": 11.24, "volume_Å3_per_atom": 18.84, "magnetic_order": "ferrimagnetic", "kind_of_order_is_decided_in_this_method": false, "net_moment_μB_per_formula_unit": 0.02, "dimensions_of_bonding": 3, "is_polar": true, "nearest_neighbours_Å": {"Pt–P": 2.35, "Pt–Si": 2.38, "Ce–P": 3.08}, "neighbours": {"Ce1, Ce2, Ce3 and Ce4": "2 P at 3.08 to 3.13 Å, 4 Si at 3.17 to 3.21 Å and 9 Pt at 3.18 to 3.40 Å", "Pt1, Pt2, Pt5 and Pt6": "4 Si at 2.48 to 2.53 Å, 4 Pt at 2.85 to 3.10 Å and 4 Ce at 3.18 to 3.40 Å", "Pt3, Pt4, Pt7 and Pt8": "2 P at 2.35 to 2.37 Å, 1 Si at 2.38 to 2.39 Å and 5 Ce at 3.20 to 3.38 Å", "Si1, Si2, Si3 and Si4": "5 Pt at 2.38 to 2.53 Å, 1 Si at 2.71 to 2.72 Å and 4 Ce at 3.17 to 3.21 Å", "P1 and P2": "4 Pt at 2.35 to 2.37 Å and 4 Ce at 3.08 to 3.13 Å [distorted PPt₄Ce₄ triangular dodecahedron]"}, "lowest_mixture_of_other_formulas": [{"formula": "CePt2Si2", "space_group": "P4/nmm", "share_of_atoms": 0.353, "formation_energy_eV_per_atom": -1.177, "structure_is_from": "the Materials Project"}, {"formula": "CePtP", "space_group": "P6_3/mmc", "share_of_atoms": 0.333, "formation_energy_eV_per_atom": -1.507, "structure_is_by_analogy": true}, {"formula": "Ce3Pt23Si11", "space_group": "Fm-3m", "share_of_atoms": 0.187, "formation_energy_eV_per_atom": -0.968, "structure_is_from": "the Materials Project"}, {"formula": "CePt3Si", "space_group": "P4mm", "share_of_atoms": 0.126, "formation_energy_eV_per_atom": -1.154, "structure_is_from": "the Materials Project"}], "energy_above_that_mixture_meV_per_atom": 2}, "structure": {"cell": {"a": 19.688, "b": 4.19, "c": 8.415, "beta": 102.34}, "sites": [["Ce", "2a", 0, 0, 0], ["Ce", "2a", 0.0021, 0, 0.5013], ["Ce", "2a", 0.2615, 0, 0.631], ["Ce", "2a", 0.2645, 0, 0.1322], ["Pt", "2a", 0.1333, 0, 0.2958], ["Pt", "2a", 0.1329, 0, 0.8375], ["Pt", "2a", 0.4373, 0, 0.2215], ["Pt", "2a", 0.4368, 0, 0.7159], ["Pt", "2a", 0.6304, 0, 0.0653], ["Pt", "2a", 0.6305, 0, 0.5653], ["Pt", "2a", 0.8258, 0, 0.9128], ["Pt", "2a", 0.8266, 0, 0.4136], ["Si", "2a", 0.5613, 0, 0.2824], ["Si", "2a", 0.5609, 0, 0.7789], ["Si", "2a", 0.7025, 0, 0.3531], ["Si", "2a", 0.702, 0, 0.8493], ["P", "2a", 0.8822, 0, 0.1908], ["P", "2a", 0.8818, 0, 0.6914]], "relaxed_in": "r²SCAN", "before_relaxation": {"source": "a calculated one, made by putting other elements into a structure from the Materials Project or the Crystallography Open Database and relaxing it with the learned potential PET-OMat", "space_group": "I-4m2", "cell": {"a": 4.154, "c": 19.52}, "sites": [["Ce", "4e", 0, 0, 0.131], ["Pt", "4e", 0, 0, 0.3053], ["Pt", "4f", 0, 0.5, 0.501], ["Si", "4e", 0, 0, 0.4274], ["P", "2c", 0, 0.5, 0.25]]}}, "notes_on_the_results": {"notes": ["Another order lies about as low in the rougher runs, and the net moment is small, so the kind of order isn't decided.", "The crystal's relaxation began in space group I-4m2 with 9 atoms in the primitive cell, and didn't keep that symmetry.", "The formation energy is relative to fcc Ce, fcc Pt, diamond Si and black P (measured enthalpies usually start from red P or else from white P, which lies higher).", "Against the structure on which the magnetic orders were first compared, the lowest one's relaxation shifts atoms by up to 0.18 Å.", "Its bands and formation energy have no values with spin–orbit coupling, since the further runs for that didn't find the crystal's magnetic state again. Those runs have no gap, with the coupling or without it."]}, "run_times": {"relaxation_and_ground_state": ["r²SCAN single point, 12 runs (spin-polarised): from 70 s (9 atoms, 64 k-points) to 22 min (36 atoms, 50 k-points, light settings) on 4 vCPUs, summing to 58 min.", "r²SCAN single point, 2 runs (spin-polarised, light settings): 3.1 min (36 atoms, 50 k-points) and 6.8 min (18 atoms, 100 k-points) on 16 vCPUs.", "r²SCAN single point (36 atoms, 144 k-points, spin-polarised): 78 min on 32 vCPUs (Intel Xeon).", "r²SCAN single point, 3 runs (18 atoms, 288 k-points, spin-polarised): 4.7 to 8.5 min each on one H100 GPU, summing to 18 min.", "r²SCAN relaxation, 3 runs (spin-polarised): from 7.1 min (9 atoms, 243 k-points, 8 steps) to 17 min (9 atoms, 576 k-points, 8 steps) on 4 vCPUs (Intel Xeon), summing to 38 min.", "r²SCAN relaxation, 2 runs (spin-polarised): 32 min (18 atoms, 288 k-points, 6 steps) and 2.5 h (36 atoms, 75 k-points, 16 steps) on 32 vCPUs (AMD EPYC).", "r²SCAN relaxation, 2 runs (18 atoms, spin-polarised): 13 min (135 k-points, 13 steps) and 14 min (288 k-points, 5 steps) on one H100 GPU.", "r²SCAN relaxation (18 atoms, 135 k-points, spin-polarised, 5 steps): 44 min on 16 vCPUs (AMD EPYC).", "r²SCAN single point (9 atoms, 243 k-points, light settings): 11 s on 4 vCPUs (Intel Xeon 6975P-C).", "r²SCAN relaxation, with its SCF unconverged, 4 runs (spin-polarised): from 36 s (18 atoms, 135 k-points) to 84 s (18 atoms, 288 k-points) on one H100 GPU, summing to 4.4 min.", "r²SCAN relaxation, with its SCF unconverged (18 atoms, 135 k-points, spin-polarised): 4.3 min on 16 vCPUs (AMD EPYC).", "r²SCAN single point, with its SCF unconverged, 4 runs (spin-polarised): from 11 min (18 atoms, 288 k-points) to 23 min (36 atoms, 144 k-points) on 16 vCPUs, summing to 66 min.", "r²SCAN single point, with its SCF unconverged (18 atoms, 100 k-points, spin-polarised, light settings): 12 min on 4 vCPUs (AMD EPYC 9R45).", "r²SCAN single point with band energies, with its SCF unconverged, 2 runs (18 atoms, 288 k-points, bands at 225 k-points, spin-polarised): 14 to 17 min each on 16 vCPUs (AMD EPYC).", "r²SCAN single point with band energies (18 atoms, 288 k-points, bands at 225 k-points, spin-polarised): 21 min on 32 vCPUs (Intel Xeon).", "r²SCAN single point with density of states (18 atoms, 80 k-points, 640-point k-mesh for the density of states, spin-polarised): 36 s on one H100 GPU.", "r²SCAN+SOC single point with density of states (18 atoms, 80 k-points, 640-point k-mesh for the density of states): 12 min on one H100 GPU.", "Together these used 198 vCPU-hours and 62 min of an H100."]}}